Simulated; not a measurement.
{"formula": "Cu3Sn", "space_group": "Cmcm", "property": "surface energy and work function", "of": {"face": "(1 1 0)", "terminations": ["Cu, with Cu at 0.17 Å, Sn at 0.32 Å, Cu at 0.55 Å and Cu at 0.67 Å beneath it as cut", "Sn, with Cu at 0.24 Å and Cu at 0.35 Å beneath it as cut"]}, "method": {"name": "r²SCAN on a slab", "program": "dft", "known_error": "In our r²SCAN tests, work functions were 0.2 eV too low on average and up to 0.7 (37 faces of 16 crystals), and five elements' mean surface energies within 21% of measurement; compounds' are untested."}, "notes": ["The surface stress is rough: in our test on one face of a metal, it went from 0.8 to 1.9 N/m with the mesh and the thickness.", "The cut breaks 31.3 Cu–Sn (2.70 to 2.78 Å) and 26.5 Cu–Cu (2.57 to 2.99 Å) bonds per nm², for the two new faces together.", "The slab's two sides differ, so its energy and stress are their means, and any pair of numbers is in the order of the terminations.", "The slab is bare and stoichiometric. A learned potential (PET-OMat) chose its cut and starting positions, from which r²SCAN relaxed it, with its middle held. A reconstruction may have been missed, and no other thickness was tried.", "The values leave out spin–orbit coupling.", "The remaining notes are on the crystal's structure and ground state.", "r²SCAN puts grey tin, the reference for Sn, about 0.1 eV per atom too far below white tin, the metal (against the real difference in Mehl et al., arXiv:2010.07168). So a metal's formation energy can be about 0.1 eV too high for each Sn atom, as our fit to measured intermetallics also finds, with a wide scatter. That changes its energy above the hull only where elemental Sn is a competing phase."], "structure": {"cell": {"a": 5.465, "b": 38.391, "c": 4.28}, "sites": [["Cu", "4c", 0, 0.0376, 0.25], ["Cu", "4c", 0, 0.1617, 0.25], ["Cu", "4c", 0, 0.2872, 0.25], ["Cu", "4c", 0, 0.4131, 0.25], ["Cu", "8g", 0.2373, 0.9805, 0.25], ["Cu", "8g", 0.2441, 0.6055, 0.25], ["Cu", "8g", 0.2463, 0.7307, 0.25], ["Cu", "8g", 0.2484, 0.8557, 0.25], ["Sn", "4c", 0, 0.5426, 0.25], ["Sn", "4c", 0, 0.6681, 0.25], ["Sn", "4c", 0, 0.793, 0.25], ["Sn", "4c", 0, 0.9171, 0.25]], "relaxed_in": "r²SCAN", "starting_structure": "a measured one from the Crystallography Open Database", "slab": {"atoms": 64, "thickness_A": 10.8, "surface_cell": {"a": 4.28, "b": 19.39, "gamma": 90.0}}}, "values": {"mean_surface_energy_J_per_m2": 1.11, "work_function_eV": [4.57, 4.5], "mean_tensile_surface_stress_averaged_over_directions_N_per_m": 1.4, "outer_atoms_move_out_from_slab_middle_A": [{"Cu": -0.29}, {"Sn": 0.06}]}, "ground_state": {"method": "r²SCAN", "program": "dft", "energy_above_hull_meV_per_atom": 30, "magnetic_order": "none"}, "notes_on_the_results": {"notes": ["Another cut of this face gives 1.1 J/m², as the mean of its two sides."]}, "run_times": {"this_property": ["The learned potential PET-OMat, first guess at the structure, which DFT may not use (32 atoms): 18 s on 4 vCPUs (AMD EPYC).", "The learned potential PET-OMat, screening and relaxations of candidate slabs, 3 runs (at most 112 atoms): from 93 s (1 face) to 4.1 min (9 faces) on 16 vCPUs, summing to 7.4 min.", "r²SCAN relaxation in a fixed cell, 7 runs (cell with vacuum): from 41 s (32 atoms, 63 k-points, 4 steps) to 5.7 min (96 atoms, 18 k-points, 4 steps) on 16 vCPUs (AMD EPYC), summing to 21 min.", "r²SCAN single point, 9 runs: from 60 s (32 atoms, 130 k-points, cell with vacuum) to 5.5 min (96 atoms, 39 k-points, cell with vacuum) on 16 vCPUs (AMD EPYC), summing to 24 min.", "r²SCAN single point (32 atoms, 520 k-points): 5 s on one H100 GPU.", "Together these used 14 vCPU-hours and 5 s of an H100.", "These runs were for 7 cuts of its faces together."]}}